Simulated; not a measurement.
{"formula": "Ti2WSn", "space_group": "P4/mmm", "property": "plasma frequency and Fermi velocity", "method": {"name": "r²SCAN", "program": "The DFT code and BoltzTraP2 26.3.1", "known_error": "In our tests on 28 metals, its plasma frequencies missed the measured ones by 13% in the median and were mostly too high, most of all in the magnets Fe and FeSn, at 1.7 and 2.6 times the measured."}, "notes": ["BoltzTraP2 interpolated the bands from 1768 irreducible k-points. The sums over the Fermi surface are at 300 K, without spin–orbit coupling. The plasma frequency is Drude's, unscreened. All electrons are taken to have one mean free path λ, which isn't calculated. Correlations that make electrons heavier are left out."], "values": {"plasma_frequency_eV": 2.89, "rms_fermi_velocity_1e5_m_per_s": 3.86, "resistivity_times_mean_free_path_1e-16_ohm_m2": 24.9, "lowest_plasma_frequency_eV": 2.64, "highest_plasma_frequency_eV": 3.33, "resistivity_times_mean_free_path_along_best_axis_1e-16_ohm_m2": 20.6, "resistivity_times_mean_free_path_along_worst_axis_1e-16_ohm_m2": 27.8}, "structure": {"cell": {"a": 4.426, "c": 3.48}, "sites": [["Ti", "2e", 0, 0.5, 0.5], ["W", "1a", 0, 0, 0], ["Sn", "1c", 0.5, 0.5, 0]], "relaxed_in": "r²SCAN", "starting_structure": "a calculated one from the Alexandria database"}, "ground_state": {"method": "r²SCAN", "program": "dft", "energy_above_hull_meV_per_atom": 73, "magnetic_order": "none"}, "notes_on_the_results": {"notes": ["The plasma frequency is 2.64 eV in the ab plane and 3.33 along c, with a root mean square of 2.89. On their own k-mesh, these sums have 0.36 states per eV and atom at the Fermi level.", "The resistivity times λ is 27.8 × 10⁻¹⁶ Ω m² in the ab plane and 20.6 along c, with a harmonic mean of 24.9."]}, "run_times": {"this_property": ["r²SCAN single point with band energies, 6 runs (4 atoms, 686 k-points): from 9 s (bands at 115 k-points) to 20 s (bands at 684 k-points) on 4 vCPUs (Intel Xeon), summing to 81 s.", "r²SCAN single point with band energies (4 atoms, 686 k-points, bands at 1,768 k-points): 9 s on 16 vCPUs (Intel Xeon).", "BoltzTraP2, band interpolation and Boltzmann transport, 4 runs (4 atoms): from 3 s (7 bands, 115 irreducible k-points) to 19 s (7 bands, 1,768 irreducible k-points) on 4 vCPUs (AMD EPYC), summing to 30 s.", "Together these used 9.8 vCPU-minutes."]}}